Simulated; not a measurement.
{"formula": "LaTe", "space_group": "Fm-3m", "property": "relaxed structure and ground state", "method": {"name": "rVV10", "program": "VASP 6.6.1", "in_general": "The crystal is relaxed with density functional theory in VASP, a plane-wave PAW code, using rVV10, a nonlocal van der Waals functional, with spin. DFT starts from a learned potential's guess (PET-MAD or PET-OMat) where that lies near the starting structure, and from the starting structure too where the guess goes far. A few collinear magnetic orders are tried wherever a moment survives, and the relaxation keeps the starting symmetry unless such an order lowers it. All this is at 0 K, for perfectly ordered crystals, without zero-point energy, spin–orbit coupling or a Hubbard U. VASP gives the energies, forces and stresses, and our own optimiser moves the atoms and the cell, with the stress corrected for the finite cutoff."}, "values": {"volume_Å3_per_atom": 35.01, "density_g_per_cm3": 6.32, "formation_energy_eV_per_atom": -1.543, "band_gap_eV": 0.0, "magnetic_order": "none"}, "structure": {"cell": {"a": 6.543}, "sites": [["La", "4a", 0, 0, 0], ["Te", "4b", 0.5, 0.5, 0.5]], "relaxed_in": "rVV10", "starting_structure": "a measured one from the Crystallography Open Database", "before_relaxation": {"space_group": "Fm-3m", "cell": {"a": 6.436}, "sites": [["La", "4a", 0, 0, 0], ["Te", "4b", 0.5, 0.5, 0.5]]}}, "measured": ["Measured at an unlisted temperature: a = 6.436 Å (Ramsey et al., Inorganic Chemistry 4, 1154, 1965; COD 4344351). The relaxed volume is 5.1% larger."], "notes_on_the_results": {"notes": ["Relaxed LaTe: space group Fm-3m, 2 atoms in the primitive cell, 35.01 Å³ per atom, 6.32 g/cm³", "Neighbours: La has 6 Te at 3.27 Å [LaTe₆ octahedron]. Te has 6 La at 3.27 Å.", "Formation energy: −1.543 eV per atom, from double hcp La (space group P6_3/mmc) and trigonal Te (space group P3_121).", "Magnetism: no moments. No lower state came from starting with parallel spins.", "Band gap (rVV10): none, so it is a metal. The density of states at the Fermi level, averaged over about 0.1 eV, is 0.80 per eV per atom."]}, "run_times": {"this_calculation": ["VASP, rVV10 single point, 3 runs (2 atoms, light settings): from 9 s (8×8×8 k-mesh) to 17 s (8×8×8 k-mesh, spin-polarised) on 16 vCPUs (AMD EPYC), summing to 40 s.", "The learned potential PET-OMat, finite-difference Hessian to precondition DFT's relaxation, 2 runs (2 atoms): 12 to 13 s each on 4 vCPUs (AMD EPYC).", "VASP, rVV10 relaxation, 2 runs (2 atoms, 3 steps): 34 s (9×9×9 k-mesh) and 63 s (12×12×12 k-mesh) on 16 vCPUs (AMD EPYC).", "VASP, rVV10 single point with band energies (2 atoms, 9×9×9 k-mesh, bands at 72 k-points): 33 s on 16 vCPUs (AMD EPYC).", "Together these used 47 vCPU-minutes."]}}